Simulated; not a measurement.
{"formula": "CsFe(SeO3)(SeO4)", "space_group": "R32", "property": "effective masses", "method": {"name": "r²SCAN+U without spin–orbit coupling or phonons, as the bare bands' conductivity masses, averaged over each edge's carriers at 300 K", "program": "The DFT code and BoltzTraP2 26.3.1"}, "notes": ["A carrier's mass is the harmonic mean over directions.", "The distance to the next band is the least at one k-point, among the states within 0.1 eV of the edge.", "The masses are averaged over magnetic domains.", "The moments are held in their order, which a real crystal may have lost at 300 K. Another order, even of nearly the same energy, can halve or double a heavy mass.", "Values are capped at 50 mₑ. A heavier mass is only rough, and the interpolation's noise can make it far too light.", "These masses can depend strongly on the U, and with the same U two codes differed by a quarter in one of our tests. Real carriers in such a crystal may hop as small polarons, which are left out.", "The remaining notes are on the crystal's structure and ground state.", "A non-collinear magnetic order, of which none was calculated, may be lower.", "In our tests on oxides, the gap in r²SCAN with a U missed measured ones by 0.5 eV on average, and was about as often too wide as too narrow.", "r²SCAN+U can choose the wrong magnetic order, or give one to a crystal that really has none."], "caution": "Some of these results are doubtful; see the notes after them.", "values": {"electron_mass_mₑ": 11, "electron_masses_by_direction_mₑ": {"in the ab plane": 7.6, "along c": "over 50"}, "electron_density_of_states_mass_mₑ": 11, "effective_density_of_conduction_states_at_300_K_per_cm3": 9.1e+20, "distance_to_the_next_conduction_band_of_its_spin_eV": 0.0, "hole_mass_mₑ": 42, "hole_masses_by_direction_mₑ": {"in the ab plane": 28, "along c": "over 50"}, "hole_density_of_states_mass_mₑ": 26, "effective_density_of_valence_states_at_300_K_per_cm3": 3.3e+21, "distance_to_the_next_valence_band_of_its_spin_eV": 0.0}, "structure": {"cell": {"a": 5.423, "c": 44.569}, "sites": [["Cs", "3a", 0, 0, 0], ["Cs", "3b", 0, 0, 0.5], ["Fe", "6c", 0, 0, 0.098], ["Se", "6c", 0, 0, 0.2297], ["Se", "6c", 0, 0, 0.3893], ["O", "6c", 0, 0, 0.3531], ["O", "18f", 0.0072, 0.5597, 0.2649], ["O", "18f", 0.0149, 0.4684, 0.4551]], "relaxed_in": "r²SCAN+U (U = 2.5 eV on Fe)", "starting_structure": "a guess, made by putting other elements into another crystal's structure, and relaxing or resizing it with learned potentials"}, "ground_state": {"method": "r²SCAN+U", "program": "dft", "energy_above_hull_meV_per_atom": 0, "magnetic_order": "antiferromagnetic"}, "notes_on_the_results": {"notes": ["Electrons: 7.60 mₑ in the ab plane and 5400 along c, with a harmonic mean of 11.4. Their density-of-states mass, with all bands and valleys, is 11.0 mₑ. At the edge's own wavevector, the next band of its spin lies 0.01 eV higher. Among the states within 0.1 eV of the edge, that vertical distance falls to zero.", "Holes: 28.4 mₑ in the ab plane and 1100 along c, with a harmonic mean of 42.1. Their density-of-states mass, with all bands and valleys, is 25.9 mₑ. At the edge's own wavevector, the next band of its spin lies 0.02 eV lower. Among the states within 0.1 eV of the edge, that vertical distance falls to zero.", "The magnetic cell is twice as large as the crystal's primitive cell. That folds the bands, so the next band can be the same one, brought from another wavevector.", "The remaining notes are on the crystal's structure and ground state.", "The crystal's relaxation began in space group R3 with 22 atoms in the primitive cell, and ended within 0.03 Å of the higher symmetry of space group R32."], "on_the_method": {"known_error": "We have no test on magnets or on bands as narrow as its electrons' and holes', whose masses depend strongly on the functional and the U, and whose real carriers often hop as small polarons."}}, "run_times": {"this_property": ["r²SCAN+U single point with band energies, 5 runs (44 atoms, 64 k-points, spin-polarised): from 1.8 min (bands at 1 k-point) to 18 min (bands at 320 k-points) on 16 vCPUs (Intel Xeon), summing to 51 min.", "BoltzTraP2, band interpolation and Boltzmann transport (44 atoms, 32 bands, 251 irreducible k-points): 4 s on 4 vCPUs (AMD EPYC).", "Together these used 14 vCPU-hours."]}}